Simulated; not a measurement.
{"defect": "interstitial H", "place": "2.7 Å into the amorphous HfO₂ from interface 1, amorphous HfO₂ under amorphous Al₂O₃", "stack": "amorphous HfO₂ on amorphous Al₂O₃", "series": ["interstitial H in a stack of amorphous HfO₂ on amorphous Al₂O₃, by its depth at interface 1, amorphous HfO₂ under amorphous Al₂O₃"], "model": "The clean cell has 250 atoms and is 11.0 × 11.0 Å in the plane. It repeats 12 Å of amorphous HfO₂ and 11 Å of amorphous Al₂O₃, with no vacuum. The periodic stack has 12 Å of amorphous HfO₂ and 11 Å of amorphous Al₂O₃, with two abrupt interfaces and no hydrogen. Both glasses were melted and quenched together, with walls to keep their cations from mixing, on the learned potential NEP89, and then annealed on the learned potential PET-MAD, while a restraint kept the layers from polarising along the normal. This one was chosen from 8 that r²SCAN relaxed, by their energies, gaps, built-in fields and odd coordinations. r²SCAN aged it by keeping whichever of 210 local disturbances lowered it, and relaxed its atoms and its period at a fixed area. It is one model of many possible local structures.", "method": "Plane-wave PAW DFT in our DFT code, with waves that fade out about a cutoff of 510 eV and end at 561, the one k-point (¼, ¼, ¼) and 0.01 eV of Gaussian smearing. The meta-GGA r²SCAN and the screened hybrid HSE06 each relaxed all the atoms, at a fixed lattice. The learned potential PET-MAD, which knows no charge, relaxed 74 starts near this site and proposed 30 forms. Rough neutral single points, and then the relaxed states' orbitals, suggested which charges could be stable with the Fermi level between about -0.3 and 5.5 eV on HSE06's scale below. No charge past ±4 was tried, nor past ±2 in a cell that differs from the clean one only by an O atom or an added H. r²SCAN relaxed the likeliest forms, and some that were built by rule, with the charge +1, 0 or −1. In each charge that it held, it also relaxed any new form among the lowest two that another learned potential found from those forms and 32 or more distortions. That search had two rounds, whose starts and forms are counted together, repeats included. The second had more and other distortions, and handed up to twice as many forms to r²SCAN. HSE06 relaxed the lowest of them and further starts, with the charge +1, 0 or −1. Each charge's lowest state was then solved again, in every functional, with a free spin and a search for lower electronic states. A charge counts only if it stays at the defect. Its periodic images are removed by this study's own solution of Komsa and Pasquarello's model, with a Gaussian charge and a fitted dipole between layers of calculated permittivity, lined up at the far atoms. As a check, HSE06 relaxed each state again in a cell of twice the area, without that search. A layer's band edges are calculated apart, in the same functional on a k-mesh, and lined up by the potential at its inner atoms. They are the bulk material's, and lack a thin layer's confinement, though a monolayer's are those of the lone sheet. A crystal's have r²SCAN's shift from spin–orbit coupling, which nothing else has, and a glass's lie in the tails of its bands. No energy has vibrations or temperature.", "known_errors": "Against 10 measured levels of dangling bonds at Si and SiC under SiO₂, HSE06 was 0.58 eV off on average (28% of the gap). That failed our check, as it did no better between like cases than predicting no change. On Si its +1/0 levels were on average 0.31 eV too low (28%), and its 0/−1 levels 0.13 eV too high (12%). On SiC those of a C adatom over a second-layer C, which may not be the measured centre, were 2.01 eV too high (62%). Against 46 measured levels of main-group defects in bulk crystals, placed in the middle of such stacks' channels, HSE06 gave a value for 43, and was 0.13 eV off on average (7% of the gap). That missed our marks, but beat predicting no change between like cases. Against 24 measured levels of transition metals placed likewise, HSE06 was 0.18 eV off on average (13% of the gap). That passed our check. Against 9 measured levels in insulators, which are less surely assigned, HSE06 gave a value for 7, and was 0.54 eV off on average (8% of the insulator's calculated gap), mostly too low. That missed our marks, but beat predicting no change between like cases. Against 36 measured valence offsets at insulators, HSE06 was 0.73 eV off on average (36% of their size), mostly too low. That missed our marks, but beat predicting no change between like cases. HSE06's isotropic hyperfine couplings were a median of 22% from 9 measured ones. That missed our marks, but beat predicting no change between like cases. This stack's HSE06 barrier for electrons from amorphous HfO₂ into amorphous Al₂O₃, as a mean over its interfaces, is 0.35 eV (126%) under the difference of their measured barriers on Si, and has the opposite sign, so which side's band edge is the higher is probably wrong here. A 4×4 k-mesh moved r²SCAN's formation energies of seven defects by up to 0.03 eV (about 1%) in a stack on Si that is 12 Å wide, and a Si vacancy's by 0.18 eV (about 5%) in one of 11 Å. The search for forms had one round unless the method says two, and it can miss a lower one, above all in a glass. After one round, a harder search put some charge over 0.1 eV lower in r²SCAN in 18 of 70 random defects, by 0.55 eV on average (19% of those formation energies) and up to 1.3. After two, a third round did so in 8 of 50 others, by 0.47 eV on average (23% of those formation energies) and up to 1.0. A state with fewer than two unpaired electrons had our DFT code's light search for lower electronic states, and its standard one lowered none of 180 such states. In 139 defects, VASP's r²SCAN levels on the same structures differed by 0.02 eV on average (0.8% of the first layer's HSE06 gap).", "notes": ["In HSE06 these atoms have left their sites in the clean stack, by up to 1.6 Å: in charge +1, Al131. The energies and levels of such a charge include that rearrangement.", "In HSE06's charge 0 the H is no atom or hydride, but still a proton on an anion, and each electron beyond charge +1 lies on the stack's own atoms beside it.", "In charge +1 it lies 0.3 Å into the amorphous HfO₂ from interface 1, amorphous HfO₂ under amorphous Al₂O₃.", "In HSE06 the conduction band of amorphous Al₂O₃ reaches into the gap of amorphous HfO₂, to 5.27 eV, so a level or a Fermi level over that lies in that band."], "conventions": "Edges, levels and orbitals count from each functional's own valence edge of amorphous HfO₂, where that layer comes nearest to the defect. A formation energy has the Fermi level there, and exchanges atoms with H₂ molecules. Atoms keep their numbers in the clean stack. The near atoms' places count from the defect's centre, with z across the layers. Each is at its periodic image nearest that, so a bond may cross the cell's edge. An IAO charge is an atom's charge in our DFT code's intrinsic atomic orbitals. A distortion includes any shift of whole layers against each other, which so small a cell can exaggerate.", "band_edges_eV": {"HSE06": {"amorphous HfO₂": {"valence": 0.0, "conduction": 5.55}, "amorphous Al₂O₃": {"valence": -0.16, "conduction": 5.27}}, "HISS": {"amorphous HfO₂": {"valence": 0.0, "conduction": 6.36}, "amorphous Al₂O₃": {"valence": -0.24, "conduction": 6.27}}, "TASK": {"amorphous HfO₂": {"valence": 0.0, "conduction": 5.32}, "amorphous Al₂O₃": {"valence": -0.11, "conduction": 6.0}}, "r²SCAN": {"amorphous HfO₂": {"valence": 0.0, "conduction": 4.44}, "amorphous Al₂O₃": {"valence": -0.11, "conduction": 4.26}}}, "lowest held charges as the Fermi level rises through the gap of amorphous HfO₂": {"HSE06": ["+1", "−1"], "HISS": ["+1", "−1"], "TASK": ["+1", "−1"], "r²SCAN": ["+1", "−1"]}, "charge_transition_levels": [{"charges": "+1/0", "eV": {"HSE06": 5.04, "HISS": 5.69, "TASK": 4.66, "r²SCAN": 4.12}, "against amorphous HfO₂": {"in the gap": ["HSE06", "HISS", "TASK", "r²SCAN"]}, "in_HSE06": {"both_charges_can_be_the_lowest": false, "mass_weighted_distortion_angstrom_root_u": 15.8, "note": "The two charges differ in their bonds, so the distortion and any relaxation energy include that rebonding, which may have a barrier.", "from the edges of amorphous HfO₂, eV": {"over_valence": 5.04, "under_conduction": 0.51}, "from the edges of amorphous Al₂O₃, eV": {"over_valence": 5.2, "under_conduction": 0.23}, "at the fixed atoms of charge 0": {"vertical_level_eV": 3.4, "relaxation_energy_eV": 1.64}, "eV in a cell of twice the area": 4.93}}, {"charges": "+1/−1", "eV": {"HSE06": 3.64, "HISS": 4.2, "TASK": 2.96, "r²SCAN": 2.76}, "against amorphous HfO₂": {"in the gap": ["HSE06", "HISS", "TASK", "r²SCAN"]}, "in_HSE06": {"both_charges_can_be_the_lowest": true, "mass_weighted_distortion_angstrom_root_u": 17.0, "note": "The two charges differ in their bonds, so the distortion and any relaxation energy include that rebonding, which may have a barrier.", "from the edges of amorphous HfO₂, eV": {"over_valence": 3.64, "under_conduction": 1.92}, "from the edges of amorphous Al₂O₃, eV": {"over_valence": 3.8, "under_conduction": 1.64}, "eV in a cell of twice the area": 3.6}}, {"charges": "0/−1", "eV": {"HSE06": 2.23, "HISS": 2.71, "TASK": 1.27, "r²SCAN": 1.4}, "against amorphous HfO₂": {"in the gap": ["HSE06", "HISS", "TASK", "r²SCAN"]}, "in_HSE06": {"both_charges_can_be_the_lowest": false, "mass_weighted_distortion_angstrom_root_u": 7.3, "note": "The two charges differ in their bonds, so the distortion and any relaxation energy include that rebonding, which may have a barrier.", "from the edges of amorphous HfO₂, eV": {"over_valence": 2.23, "under_conduction": 3.32}, "from the edges of amorphous Al₂O₃, eV": {"over_valence": 2.4, "under_conduction": 3.04}, "at the fixed atoms of charge 0": {"vertical_level_eV": 5.67, "relaxation_energy_eV": 3.44}, "at the fixed atoms of charge −1": {"vertical_level_eV": -0.01, "relaxation_energy_eV": 2.24}, "eV in a cell of twice the area": 2.27}}], "U = E(q+1) + E(q−1) − 2E(q), in eV, by q": {"0": {"HSE06": -2.81, "HISS": -2.98, "TASK": -3.38, "r²SCAN": -2.72}}, "charge_states": [{"charge": "+1", "formation_energy_eV": {"HSE06": -3.21, "HISS": -3.76, "r²SCAN": -2.37}, "in_HSE06": {"net_spin_moment_mu_B": 0, "atoms": [{"atom": "H251", "bonds_angstrom": {"O88": 0.973}, "iao_charge": 0.38}, {"atom": "Hf8", "bonds_angstrom": {"O213": 2.016, "O77": 2.023, "O41": 2.067, "O103": 2.088, "O226": 2.133, "O90": 2.28}, "iao_charge": 1.56, "iao_charge_in_the_clean_stack": 1.58}, {"atom": "O82", "bonds_angstrom": {"Al131": 1.739, "Hf22": 1.979}, "bond_angles_degrees": [148.7], "iao_charge": -0.85, "iao_charge_in_the_clean_stack": -0.86}, {"atom": "O88", "bonds_angstrom": {"H251": 0.973, "Al124": 1.922, "Hf13": 2.104}, "bond_angles_degrees": [110.4, 115.9, 133.7], "iao_charge": -0.76, "iao_charge_in_the_clean_stack": -0.86}, {"atom": "Al131", "bonds_angstrom": {"O82": 1.739, "O247": 1.776, "O228": 1.863, "O116": 1.864, "O221": 2.01}, "iao_charge": 1.25, "iao_charge_in_the_clean_stack": 1.29}, {"atom": "O116", "bonds_angstrom": {"Al140": 1.793, "Al131": 1.864, "Al152": 1.929}, "bond_angles_degrees": [93.3, 111.5, 114.3], "iao_charge": -0.88, "iao_charge_in_the_clean_stack": -0.91}, {"atom": "Al123", "bonds_angstrom": {"O188": 1.796, "O100": 1.802, "O201": 1.846, "O221": 1.86}, "bond_angles_degrees": [99.2, 103.2, 105.5, 108.9, 109.4, 127.1], "iao_charge": 1.28, "iao_charge_in_the_clean_stack": 1.27}], "new_bonds_angstrom": {"Hf8–O90": 2.28, "O88–H251": 0.97, "O115–Al126": 2.18, "O116–Al131": 1.86, "Al131–O221": 2.01}, "broken_bonds_angstrom": {"Hf8–O82": 3.32, "O88–Al131": 3.22, "O116–Al123": 2.32}, "largest_move_of_a_host_atom_angstrom": {"within 5 Å": 1.58, "beyond": 0.29}, "included_correction_for_periodic_images_eV": 0.03, "near_atoms_angstrom": {"O48": [-0.65, 0.6, 0.79], "O106": [1.97, 1.32, 0.19], "Hf2": [-1.96, -0.63, 1.6], "Hf24": [0.8, 1.74, 1.88], "O54": [-0.56, 2.22, -1.52], "O238": [1.85, -0.12, 2.23], "Hf9": [1.48, 1.94, -1.58], "Hf12": [-2.11, 2.13, 0.24], "O226": [-2.32, -1.98, 0.07], "O104": [-2.69, 0.76, -1.31], "Hf29": [2.99, -0.59, 0.65], "O118": [1.98, -2.45, 0.29], "O247": [-0.54, -1.25, 2.98], "O64": [-0.55, 3.14, 1.21], "O56": [-0.67, -0.39, -3.33], "O213": [-0.09, -2.94, -1.78], "Hf8": [-3.75, -0.98], "O90": [-2.54, -2.31, -2.57], "H251": [0.8, -3.58, 2.45], "O82": [-1.08, -3.9, 2.27], "Al131": [-1.27, -2.76, 3.57], "O221": [-3.05, -2.07, 2.92], "O88": [1.73, -3.62, 2.76], "Hf13": [3.19, -3.87, 1.27], "O41": [-0.55, -5.28, -0.29], "O103": [-3.11, -4.4, 0.46], "Hf22": [-0.95, 5.22, 1.68], "O100": [-2.95, 0.16, 4.79], "O228": [0.04, -3.4, 4.72], "Al152": [-1.56, -0.48, 5.77], "Al123": [-3.91, -1.3, 4.38], "O116": [-1.99, -2.28, 5.22], "O77": [-2.15, -5.16, -2.37], "Al124": [1.8, -3.45, 4.67], "O201": [-5.38, -0.48, 3.62], "Al140": [-1.01, -3.48, 6.11], "O188": [-4.43, -2.12, 5.89]}}, "change of HSE06's formation energy in a cell of twice the area, eV": 0.1, "higher_forms_without_the_electronic_search": {"HSE06": [{"eV_higher": 0.08, "net_spin_moment_mu_B": 0, "new_bonds_angstrom": {"Hf8–O90": 2.32, "O118–H251": 0.97}}], "r²SCAN": [{"eV_higher": 0.06, "net_spin_moment_mu_B": 0, "new_bonds_angstrom": {"Hf8–O90": 2.34, "O118–H251": 0.97}}, {"eV_higher": 0.22, "net_spin_moment_mu_B": 0, "new_bonds_angstrom": {"O48–H251": 0.96}}, {"eV_higher": 0.47, "net_spin_moment_mu_B": 0, "new_bonds_angstrom": {"Hf8–O90": 2.27, "Hf22–O103": 2.79, "Hf36–O184": 2.57, "O238–H251": 1.0}}, {"eV_higher": 0.58, "net_spin_moment_mu_B": 0, "new_bonds_angstrom": {"Hf8–O90": 2.23, "Hf22–O103": 2.68, "O88–H251": 1.01}, "broken_bonds_angstrom": {"Hf8–O82": 3.33, "O88–Al124": 2.84}}, {"eV_higher": 0.74, "net_spin_moment_mu_B": 0, "new_bonds_angstrom": {"Hf8–O90": 2.32, "Hf22–O53": 2.37, "Hf22–O103": 2.64, "Al131–O244": 1.99, "O247–H251": 0.98}}, {"eV_higher": 0.89, "net_spin_moment_mu_B": 0, "new_bonds_angstrom": {"O232–H251": 0.99}, "broken_bonds_angstrom": {"Al134–O232": 2.95}}, {"eV_higher": 1.31, "net_spin_moment_mu_B": 0, "new_bonds_angstrom": {"Hf13–H251": 2.31, "O66–H251": 1.0}, "broken_bonds_angstrom": {"Hf27–O44": 3.09}}]}}, {"charge": "0", "formation_energy_eV": {"HSE06": 1.84, "HISS": 1.93}, "in_HSE06": {"net_spin_moment_mu_B": 1, "atoms": [{"atom": "H251", "bonds_angstrom": {"O48": 1.004}, "iao_charge": 0.28}, {"atom": "Hf9", "bonds_angstrom": {"O52": 1.958, "O106": 1.976, "O250": 2.037, "O54": 2.102, "O72": 2.179}, "iao_charge": 1.35, "iao_charge_in_the_clean_stack": 1.53}], "new_bonds_angstrom": {"O48–H251": 1.0}, "largest_move_of_a_host_atom_angstrom": {"within 5 Å": 0.35, "beyond": 0.07}, "hirshfeld_spins": {"Hf9": 0.26, "Hf29": 0.2, "H251": 0.12, "O48": 0.07}, "hyperfine_couplings_MHz": [{"atom": "Hf9", "isotope": "Hf-177", "isotropic": 145.0, "principal_values": [134.1, 134.5, 166.3]}, {"atom": "O48", "isotope": "O-17", "isotropic": -106.3, "principal_values": [-122.2, -98.4, -98.2]}, {"atom": "Hf29", "isotope": "Hf-177", "isotropic": 63.2, "principal_values": [56.3, 59.2, 74.0]}, {"atom": "H251", "isotope": "H-1", "isotropic": 19.5, "principal_values": [3.0, 4.2, 51.3]}], "localised_orbitals": [{"eV": 3.87, "spin": "up", "filling": 1.0, "share_on_the_near_atoms": 0.79, "largest_shares": {"H251": 0.29, "Hf9": 0.15, "Hf29": 0.12, "O106": 0.07}}], "included_correction_for_periodic_images_eV": 0.0, "near_atoms_angstrom": {"H251": [0.0, 0.0, 0.0], "O48": [-0.58, 0.4, 0.71], "O106": [2.11, 1.55, 0.33], "O54": [-0.57, 2.15, -1.47], "Hf2": [-1.98, -0.88, 1.71], "Hf24": [0.9, 1.74, 1.96], "Hf9": [1.5, 1.78, -1.53], "Hf12": [-2.18, 1.98, 0.17], "O238": [1.87, -0.09, 2.28], "Hf29": [2.92, -0.61, 0.63], "O226": [-2.29, -2.1, 0.13], "O104": [-2.73, 0.71, -1.36], "O118": [1.92, -2.52, 0.34], "O247": [-0.33, -1.48, 2.83], "O64": [-0.62, 2.9, 1.3], "O56": [-0.66, -0.38, -3.34], "O213": [-0.17, -2.99, -1.68], "O52": [2.19, 0.63, -2.96], "O250": [1.29, 3.8, -1.68], "O72": [3.48, 2.64, -1.79]}}, "change of HSE06's formation energy in a cell of twice the area, eV": -0.01, "higher_forms_without_the_electronic_search": {"HSE06": [{"eV_higher": 0.05, "net_spin_moment_mu_B": 1, "new_bonds_angstrom": {"Hf8–O90": 2.26, "Hf22–O103": 2.82, "Hf36–O184": 2.49, "O238–H251": 0.99}, "broken_bonds_angstrom": {"Hf2–O50": 2.89}}], "r²SCAN": [{"eV_higher": 0.14, "net_spin_moment_mu_B": 1, "new_bonds_angstrom": {"Hf8–O90": 2.28, "Hf36–O184": 2.51, "O238–H251": 1.0}, "broken_bonds_angstrom": {"Hf2–O50": 2.88}}, {"eV_higher": 0.21, "net_spin_moment_mu_B": 1, "new_bonds_angstrom": {"O232–H251": 1.03}, "broken_bonds_angstrom": {"Al134–O232": 3.13}}, {"eV_higher": 0.59, "net_spin_moment_mu_B": 1, "new_bonds_angstrom": {"Hf8–O90": 2.25, "Hf22–O103": 2.46, "Hf36–O184": 2.47, "Hf39–O106": 2.45, "O238–H251": 1.0}, "broken_bonds_angstrom": {"Hf2–O50": 2.96, "Hf29–O106": 3.25, "Hf36–O52": 2.85}}]}}, {"charge": "−1", "formation_energy_eV": {"HSE06": 4.07, "HISS": 4.64, "r²SCAN": 3.16}, "in_HSE06": {"net_spin_moment_mu_B": 0, "atoms": [{"atom": "H251", "bonds_angstrom": {"Hf9": 1.994, "Hf29": 2.019}, "bond_angles_degrees": [123.1], "iao_charge": -0.33}, {"atom": "Hf29", "bonds_angstrom": {"H251": 2.019, "O238": 2.024, "O66": 2.04, "O237": 2.056, "O85": 2.08, "O118": 2.122}, "iao_charge": 1.52, "iao_charge_in_the_clean_stack": 1.6}, {"atom": "O106", "bonds_angstrom": {"Hf9": 2.025, "Hf24": 2.031, "Hf39": 2.56}, "bond_angles_degrees": [96.3, 111.4, 149.4], "iao_charge": -0.77, "iao_charge_in_the_clean_stack": -0.75}], "new_bonds_angstrom": {"Hf9–H251": 1.99, "Hf29–H251": 2.02, "Hf39–O106": 2.56}, "broken_bonds_angstrom": {"Hf29–O106": 3.11}, "largest_move_of_a_host_atom_angstrom": {"within 5 Å": 1.07, "beyond": 0.16}, "localised_orbitals": [{"eV": 0.39, "spin": "both", "filling": 1.0, "share_on_the_near_atoms": 0.75, "largest_shares": {"H251": 0.35, "O106": 0.12, "O48": 0.09, "O237": 0.05}}], "included_correction_for_periodic_images_eV": 0.05, "near_atoms_angstrom": {"O48": [-0.65, 0.54, 0.89], "H251": [1.42, 0.09, -0.39], "O54": [-0.52, 2.14, -1.42], "Hf2": [-1.87, -0.85, 1.67], "Hf24": [0.84, 1.74, 1.87], "Hf9": [1.55, 1.81, -1.4], "O238": [1.92, -0.04, 2.19], "Hf12": [-2.17, 1.95, 0.26], "O104": [-2.72, 0.69, -1.32], "O226": [-2.31, -2.07, 0.11], "Hf29": [2.97, -0.73, 0.61], "O106": [2.2, 2.28, 0.47], "O247": [-0.27, -1.47, 2.83], "O118": [1.94, -2.56, 0.31], "O64": [-0.68, 2.99, 1.34], "O56": [-0.63, -0.4, -3.27], "O213": [-0.14, -2.99, -1.68], "O237": [3.34, -1.21, -1.36], "O85": [4.5, 0.68, 0.65], "O66": [4.04, -1.98, 1.81], "Hf39": [3.62, 3.75, 2.0]}}, "change of HSE06's formation energy in a cell of twice the area, eV": 0.02, "higher_forms_without_the_electronic_search": {"r²SCAN": [{"eV_higher": 0.5, "net_spin_moment_mu_B": 0, "new_bonds_angstrom": {"Hf15–O245": 2.52, "Al133–H251": 1.89, "Al134–H251": 1.63, "Al163–O232": 1.95}, "broken_bonds_angstrom": {"Al134–O232": 3.49, "Al163–O241": 2.43}}, {"eV_higher": 0.61, "net_spin_moment_mu_B": 0, "new_bonds_angstrom": {"O115–Al126": 2.2, "Al123–O245": 2.29, "Al124–H251": 1.65, "Al133–O232": 1.95, "Al158–H251": 1.67}, "broken_bonds_angstrom": {"Al124–O232": 2.71}}, {"eV_higher": 0.77, "net_spin_moment_mu_B": 0, "new_bonds_angstrom": {"Hf15–O66": 2.48, "Hf17–H251": 2.16, "Hf29–H251": 2.01, "Al158–H251": 1.77}, "broken_bonds_angstrom": {"Hf2–O50": 2.83}}, {"eV_higher": 1.13, "net_spin_moment_mu_B": 0, "new_bonds_angstrom": {"Hf15–H251": 1.92, "Al124–O245": 1.96, "Al133–O232": 2.01, "Al156–H251": 1.7}, "broken_bonds_angstrom": {"O110–Al156": 2.49, "Al124–O232": 2.51, "Al159–O245": 2.8}}, {"eV_higher": 2.4, "net_spin_moment_mu_B": 0, "new_bonds_angstrom": {"Hf8–O90": 2.31, "Hf36–O184": 2.61, "O238–H251": 1.0}, "broken_bonds_angstrom": {"Hf2–O50": 2.92}}]}}], "agreement_of_the_functionals": {"formation_energies_of_one_sign": "3 of 3"}, "run_times": ["r²SCAN relaxation in our DFT code, 31 runs (250 to 251 atoms): 68 to 2,550 s each on 16 vCPUs (AMD EPYC, AMD EPYC 9755, Intel Xeon, Intel Xeon 6975P-C, Intel Xeon Platinum 8259CL).", "search of the defect's forms with the learned potential PET-MAD, 2 runs (251 atoms): 337 to 381 s each on 16 vCPUs (Intel Xeon).", "r²SCAN single point with a search for lower states in our DFT code, 7 runs (250 to 251 atoms): 233 to 668 s each on 16 vCPUs (AMD EPYC, Intel Xeon).", "r²SCAN rough single points on the proposed forms in our DFT code, 4 runs (251 atoms): 143 to 278 s each on 16 vCPUs (AMD EPYC, Intel Xeon).", "relaxations with a learned potential, and not DFT, 6 runs (251 atoms): 10 to 20 s each on one shared H100.", "HSE06 relaxation in our DFT code, 4 runs (250 to 251 atoms): 497 to 1,015 s each on 16 vCPUs (AMD EPYC, Intel Xeon).", "HSE06 single point with a search for lower states in our DFT code (250 atoms): 50 s on one H200.", "HSE06 relaxation in our DFT code, 2 runs (251 atoms): 643 to 1,252 s each on 32 vCPUs (AMD EPYC, Intel Xeon).", "HSE06 single point with a search for lower states in our DFT code, 6 runs (251 atoms): 1,013 to 6,094 s each on 32 vCPUs (AMD EPYC, Intel Xeon).", "HISS single point with a search for lower states in our DFT code, 3 runs (251 atoms): 940 to 2,179 s each on 32 vCPUs (AMD EPYC, Intel Xeon).", "HISS single point with a search for lower states in our DFT code (250 atoms): 88 s on one H200.", "TASK single point with a search for lower states in our DFT code, 4 runs (250 to 251 atoms): 205 to 1,063 s each on 16 vCPUs (AMD EPYC, Intel Xeon).", "HSE06 relaxation in our DFT code (500 atoms): 27 s on one H200.", "HSE06 relaxation in our DFT code, 3 runs (501 atoms): 65 to 114 s each on one H100."]}